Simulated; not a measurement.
{"formula": "CaNi2O4", "space_group": "Pbcm", "property": "band gap", "method": {"name": "HSE06, without phonons or spin–orbit coupling", "program": "dft", "known_error": "In our tests on 44 magnetic insulators of 3d metals, HSE06 missed the measured gap, mostly an edge of absorption, by 0.7 eV on average, and was usually too wide."}, "notes": ["The least direct gap is taken within one spin.", "HSE06's band edges were sought on its k-mesh, at points where the ground state's bands lie at or near their edges, and where its own levels pointed to a narrower gap. So a place that symmetry doesn't fix is usually taken from those bands, and is only rough.", "HSE06 can hold up moments and open a false gap in a compound that is really a metal, as many with one d electron or a mixed valence are.", "Coordinates of k are in the reciprocal axes of the conventional cell.", "The remaining notes are on the crystal's structure and ground state.", "r²SCAN+U can choose the wrong magnetic order, or give one to a crystal that really has none."], "caution": "The crystal's structure or ground state is in some doubt; see the notes after the results.", "values": {"band_gap_eV": 1.61, "gap_type": "indirect", "valence_top_at": "Γ", "conduction_bottom_at": "near k = (0.2, 0, 0)", "least_direct_gap_eV": 1.75, "least_direct_gap_at": "Γ", "sizes_of_the_largest_moments_within_atomic_spheres_μB": {"Ni": 0.94}}, "structure": {"cell": {"a": 3.079, "b": 9.678, "c": 9.485}, "sites": [["Ca", "4d", 0.2094, 0.1465, 0.25], ["Ni", "8e", 0.269, 0.6091, 0.5691], ["O", "4c", 0.1241, 0.25, 0], ["O", "4d", 0.2899, 0.8139, 0.25], ["O", "8e", 0.2793, 0.5205, 0.1063]], "relaxed_in": "r²SCAN+U (U = 2.4 eV on Ni)", "starting_structure": "a calculated one from the Materials Project"}, "ground_state": {"method": "r²SCAN+U", "program": "dft", "energy_above_hull_meV_per_atom": 29, "band_gap_eV": 0.23, "magnetic_order": "ferromagnetic"}, "notes_on_the_results": {"notes": ["Both edges belong to the majority spin.", "The remaining notes are on the crystal's structure and ground state.", "Another structure of this formula, one from the Materials Project in space group Pnma, lies 19 meV per atom below the crystal."]}, "run_times": {"this_property": ["HSE06 single point with band energies, 2 runs (28 atoms, 32 k-points, spin-polarised): 90 s (bands at 1 k-point) and 2.0 min (bands at 4 k-points) on 16 vCPUs (AMD EPYC)."]}}